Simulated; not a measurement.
{"formula": "CoAs", "space_group": "Pnma", "property": "magnetic ordering temperature, exchange couplings and magnons", "method": {"name": "r²SCAN linear response, with a classical Monte Carlo", "program": "The DFT code and UppASD 6.0.2"}, "notes": ["The spins are turned slightly, with all the electrons free to relax, and the energy is mapped on E = −Σ J e·e over pairs of unit vectors, so a positive J favours parallel spins.", "The Curie–Weiss temperature is much rougher than an ordering temperature, and can have the wrong sign where couplings compete.", "A coupling's neighbours are the number of such pairs that an atom of its first site has, on average.", "The remaining notes are on the crystal's structure and ground state.", "r²SCAN puts the magnetic metals Cr, Fe and Co too low in energy beside many of their compounds, so one that has been made can seem unstable, most of all where that element is among its competing phases.", "r²SCAN can give a metal moments that are too large, or that the real one lacks, and can choose the wrong order."], "caution": "Some of these results are doubtful; see the notes after them.", "values": {"curie_temperature_K": 57, "mean_field_temperature_K": 67, "curie_weiss_temperature_K": 67, "model_keeps_the_order": true, "magnon_bandwidth_meV": 172, "mean_spins_with_what_they_induce_μB": {"Co": 0.35}, "chief_couplings": [{"pair": "Co–Co", "distance_Å": 2.66, "neighbours": 2, "J_meV": 0.92}, {"pair": "Co–Co", "distance_Å": 2.96, "neighbours": 2, "J_meV": 2.6}, {"pair": "Co–Co", "distance_Å": 3.45, "neighbours": 2, "J_meV": -2.41}, {"pair": "Co–Co", "distance_Å": 3.86, "neighbours": 2, "J_meV": -0.47}, {"pair": "Co–Co", "distance_Å": 4.28, "neighbours": 4, "J_meV": 0.55}, {"pair": "Co–Co", "distance_Å": 4.3, "neighbours": 4, "J_meV": 0.58}, {"pair": "Co–Co", "distance_Å": 4.36, "neighbours": 4, "J_meV": 0.51}, {"pair": "Co–Co", "distance_Å": 5.22, "neighbours": 2, "J_meV": 1.23}]}, "structure": {"cell": {"a": 5.218, "b": 3.455, "c": 5.861}, "sites": [["Co", "4c", -0.0014, 0.25, 0.2055], ["As", "4c", 0.2034, 0.25, 0.5856]], "relaxed_in": "r²SCAN", "starting_structure": "a measured one from the Crystallography Open Database"}, "measured": ["Measurements find no magnetic order, down to 1.8 K, by magnetisation and heat capacity, on a single crystal (Campbell et al., arXiv:1802.04768, 2018)."], "ground_state": {"method": "r²SCAN", "program": "dft", "energy_above_hull_meV_per_atom": 17, "magnetic_order": "ferromagnetic"}, "notes_on_the_results": {"notes": ["In this calculation it is a metal.", "All of one atom's couplings add up to: Co +17.2 meV. The model fades them out between 12 and 24 Å, and each sum is of the faded ones, though the chief couplings are given whole. Couplings that aren't listed change these sums markedly.", "In the model this order is stable against every small turn, so no spiral, canting or other order lies lower.", "Moments this small change their size as they turn, which the model leaves out, so the temperatures may be wrong by a factor of two or more. Couplings that oppose this order cancel 38% of those that favour it. The Monte Carlo's figure is sensitive to errors in that share.", "The magnons are from linear spin-wave theory without anisotropy, and the stiffness D of ħω = Dq² is 639 meV Å², the geometric mean of three principal values that run from 570 to 700. That is an exchange stiffness A of 3.4 pJ/m. But the long waves depend too much on distant couplings for that to be given as a value. The higher magnons would be broadened by the electrons' spin flips. The model holds these small moments at a fixed size, so its magnons may be far off.", "The response is on a k-mesh of 1,024 points, with a smearing of 0.1 eV.", "A metal's distant couplings converge slowly. In our test on 142 metals of up to 16 atoms, by the force theorem, a k-mesh 1.5 times as fine, with the couplings faded out by 36 Å, changed the mean-field temperature by a median 1%. It changed those stiffnesses and magnon speeds that we would give as values by a median 3%, and one in ten by over 14%, and it reversed the order's stability against small turns in 9 of the metals."]}, "run_times": {"this_property": ["r²SCAN single point (8 atoms, 144 k-points, spin-polarised, light settings): 14 s on 4 vCPUs (AMD EPYC).", "r²SCAN single point with exchange couplings (8 atoms, 1,024 k-points, spin-polarised): 6.9 min on 16 vCPUs (Intel Xeon).", "UppASD, classical Heisenberg Monte Carlo temperature scan with the model's ground state and spin waves (4 spins and 4,348 couplings per cell, supercells of some thousands of spins): 5.8 min on 4 vCPUs (AMD EPYC).", "Together these used 2.2 vCPU-hours."]}}